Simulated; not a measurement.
{"formula": "HgCdI2", "space_group": "R3m", "property": "effective masses", "method": {"name": "r²SCAN+rVV10 without spin–orbit coupling or phonons, as the bare bands' conductivity masses, averaged over each edge's carriers at 300 K", "program": "The DFT code and BoltzTraP2 26.3.1", "known_error": "In our tests against HSE06 with spin–orbit coupling, r²SCAN's mean masses were 8% off for the electrons of 12 semiconductors and 13% off for the holes of nine, which were mostly too light."}, "notes": ["A carrier's mass is the harmonic mean over directions.", "The distance to the next band is the least at one k-point, among the states within 0.1 eV of the edge.", "Spin–orbit coupling on its heavy atoms can change the masses markedly.", "Coordinates of k are in the reciprocal axes of the conventional cell.", "The remaining notes are on the crystal's structure and ground state.", "The gap of a halide in r²SCAN+rVV10 is typically 25 to 35% too narrow, by our tests."], "caution": "The crystal's structure or ground state is in some doubt; see the notes after the results.", "values": {"electron_mass_mₑ": 0.44, "electron_masses_by_direction_mₑ": {"in the ab plane": 0.43, "along c": 0.45}, "electron_density_of_states_mass_mₑ": 0.94, "effective_density_of_conduction_states_at_300_K_per_cm3": 2.3e+19, "conduction_bottom_at": "zone-boundary point k = (0, 0.5, 1)", "distance_to_the_next_conduction_band_eV": 1.49, "hole_mass_mₑ": 1.4, "hole_masses_by_direction_mₑ": {"in the ab plane": 2.2, "along c": 0.78}, "hole_density_of_states_mass_mₑ": 7.5, "effective_density_of_valence_states_at_300_K_per_cm3": 5.2e+20, "valence_top_at": "near k = (0.27, 0.27, 0)", "distance_to_the_next_valence_band_eV": 0.39}, "structure": {"cell": {"a": 4.197, "c": 28.6}, "sites": [["Hg", "3a", 0, 0, 0], ["Cd", "3a", 0, 0, 0.1671], ["I", "3a", 0, 0, 0.5615], ["I", "3a", 0, 0, 0.7728]], "relaxed_in": "r²SCAN+rVV10", "starting_structure": "a calculated one from the Alexandria database"}, "ground_state": {"method": "r²SCAN+rVV10", "program": "dft", "energy_above_hull_meV_per_atom": 87, "magnetic_order": "none"}, "notes_on_the_results": {"notes": ["The remaining notes are on the crystal's structure and ground state.", "The crystal's strongest bonds, judged by their lengths, formed layers before its relaxation, and now form a three-dimensional network."]}, "run_times": {"this_property": ["r²SCAN+rVV10 single point with band energies, 4 runs (4 atoms, 100 k-points): from 6 s (bands at 1 k-point) to 35 s (bands at 261 k-points) on 4 vCPUs (Intel Xeon), summing to 69 s.", "r²SCAN+rVV10 single point with band energies, 3 runs (4 atoms, 100 k-points): from 7 s (bands at 290 k-points) to 14 s (bands at 320 k-points) on 16 vCPUs, summing to 34 s.", "BoltzTraP2, band interpolation and Boltzmann transport (4 atoms, 4 bands, 785 irreducible k-points): 36 s on 4 vCPUs (AMD EPYC).", "Together these used 16 vCPU-minutes."]}}